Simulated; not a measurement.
{"formula": "CaWF5", "space_group": "C2/c", "property": "dielectric response", "method": {"name": "r²SCAN+U (U = 3 eV on W) finite displacements for the vibrations and the Born charges, by forces and Berry phases, and HSE06 perturbation theory for the electronic permittivity, at 0 K, in its magnetic order", "program": "dft", "known_error": "In our tests of this method on magnetic insulators in which HSE06 gave a value, most of them with a U, the electronic permittivity was typically 5% from the measured one (12 crystals, whose mean errors reached 10%), and the static one typically 7% (15, many measured at room temperature, whose mean errors reached 21%), but no tested crystal had a moment on a 4d or 5d metal."}, "notes": ["Perturbation theory here doesn't take r²SCAN with spin, so the electronic permittivity is HSE06's, on the same structure.", "The indices and the reflectance, at normal incidence, hold well below the gap and above the vibrations, and the polarisability is by Clausius and Mossotti's relation. A single permittivity is a mean over directions, and the single index and the reflectance follow from the mean electronic permittivity. The principal indices are listed lowest first, and the birefringence is their spread.", "Tensors have x along a and y in the plane of a and b, and a Born tensor is that of the atom at its site's listed position, with a row for each direction of the field. An element's sites are numbered in the structure's order.", "The listed frequencies are harmonic, at Γ and transverse, with each degenerate set given once. Stability away from Γ wasn't calculated.", "The values leave out spin–orbit coupling.", "The remaining notes are on the crystal's structure and ground state.", "The gap in r²SCAN+U may be too narrow, but a U on Mo or W can also open a gap in a crystal that is really a metal.", "The magnetic orders were compared without spin–orbit coupling, which is strong on W, and can change which is lowest.", "r²SCAN+U can choose the wrong magnetic order, or give one to a crystal that really has none."], "caution": "The crystal's structure or ground state is in some doubt; see the notes after the results.", "values": {"static_permittivity": 5.27, "electronic_permittivity": 2.22, "ionic_permittivity": 3.05, "refractive_index": 1.49, "principal_refractive_indices": [1.476, 1.49, 1.502], "birefringence": 0.025, "reflectance_below_the_gap": 0.039, "electronic_polarisability_Å3_per_formula_unit": 7.7, "static_permittivity_tensor": [[4.57, 0, -0.62], [0, 5.53, 0], [-0.62, 0, 5.72]], "electronic_permittivity_tensor": [[2.22, 0, -0.01], [0, 2.18, 0], [-0.01, 0, 2.25]], "born_charges_e": [{"site": "Ca", "mean": 2.51, "tensor": [[2.65, 0, 0.14], [0, 2.51, 0], [0.16, 0, 2.39]]}, {"site": "W", "mean": 3.12, "tensor": [[3.12, -0.36, 0.16], [-0.24, 3.18, 0.3], [0.16, 0.44, 3.06]]}, {"site": "F1", "mean": -1.12, "tensor": [[-0.65, 0, 0.7], [0, -0.79, 0], [0.69, 0, -1.91]]}, {"site": "F2", "mean": -1.12, "tensor": [[-0.61, -0.16, 0.16], [-0.07, -1.86, 0.13], [0.15, 0.23, -0.89]]}, {"site": "F3", "mean": -1.13, "tensor": [[-1.94, -0.14, -0.66], [-0.09, -0.59, -0.02], [-0.66, -0.03, -0.87]]}], "infrared_active_frequencies_cm-1": [84, 111, 128, 131, 154, 154, 160, 172, 198, 211, 217, 221, 258, 262, 284, 371, 413, 420, 490, 497, 523], "permittivity_that_each_adds": [0.02, 0.01, 0.02, 0.51, 0.1, 0.18, 0.01, 0.17, 0.02, 0.21, 0.14, 0.01, 0.38, 0.12, 0.11, 0.11, 0.1, 0.29, 0.43, 0.13, 0.01], "other_optical_frequencies_cm-1": [38, 49, 69, 86, 120, 144, 176, 188, 199, 208, 247, 268, 316, 479, 487, 533, 577, 605], "highest_polar_longitudinal_frequency_cm-1": 625}, "structure": {"cell": {"a": 9.248, "b": 6.797, "c": 7.78, "beta": 113.97}, "sites": [["Ca", "4e", 0, 0.4656, 0.25], ["W", "4a", 0, 0, 0], ["F", "4e", 0, 0.1133, 0.25], ["F", "8f", 0.0087, 0.3036, 0.9701], ["F", "8f", 0.2406, 0.0286, 0.627]], "relaxed_in": "r²SCAN+U (U = 3 eV on W)", "starting_structure": "a calculated one from the Alexandria database"}, "ground_state": {"method": "r²SCAN+U", "program": "dft", "energy_above_hull_meV_per_atom": 49, "magnetic_order": "antiferromagnetic"}, "notes_on_the_results": {"notes": ["Of the 3.05 that the ions add to the mean permittivity, 0.51 comes from the vibration at 131 cm⁻¹ (kinetic energy 61% Ca and 31% F), 0.43 from that at 490 cm⁻¹ (85% F and 10% W) and 0.38 from that at 258 cm⁻¹ (68% F, 18% W and 14% Ca). The polar vibrations' mean frequency, weighted by what each adds and taken over inverse squares, is 207 cm⁻¹. That leaves out those under 131 cm⁻¹, which together add only 0.05.", "The lowest optical vibration's kinetic energy is 100% F, and the highest one's 97% F.", "The structure's symmetry forbids piezoelectricity.", "For comparison, the crystal was relaxed again and calculated wholly in PBEsol, with a U of 6.2 eV on W. Its volume there is 0.3% larger. Its gap on the k-mesh is then 3.91 eV. That gives a mean electronic permittivity of 2.28 and a static one of 5.64, with the lowest vibration at 44 cm⁻¹. That relaxation, and any run in PBEsol with phonons or Berry phases, count in this record's times, but not in its values.", "The remaining notes are on the crystal's structure and ground state.", "The lowest calculated mixture of competing phases rests on the fitted energy of W, with which that metal's compounds are usually off by 0.1 eV for each of its atoms, and seldom by over 0.3. Alloys and other metal-rich compounds of W are left out in r²SCAN+U, and one of them might lower the mixture.", "In rougher runs, whose k-points may differ, another magnetic order lies only 2.2 meV per W above the one that is given, and has a gap in r²SCAN+U that is about 0.3 eV narrower."]}, "run_times": {"this_property": ["r²SCAN+U finite-difference Γ-point phonons with their ground state (14 atoms, 48 k-points, spin-polarised): 7.1 min on 16 vCPUs (Intel Xeon).", "r²SCAN+U single point with Berry-phase polarisation, 22 runs (14 atoms, 48 k-points, spin-polarised): 29 to 49 s each on 4 vCPUs (Intel Xeon), summing to 16 min.", "HSE06 single point (14 atoms, 15 k-points, spin-polarised): 32 s on 16 vCPUs (Intel Xeon).", "HSE06 DFPT permittivity and Born charges with their ground state (14 atoms, 15 k-points, spin-polarised): 8.8 min on 16 vCPUs (Intel Xeon).", "PBEsol+U single point (14 atoms, 48 k-points, spin-polarised): 24 s on 4 vCPUs (Intel Xeon).", "PBEsol+U single point (14 atoms, 192 k-points, spin-polarised): 26 s on 16 vCPUs (Intel Xeon).", "PBEsol+U relaxation (14 atoms, 48 k-points, spin-polarised, 6 steps): 10 s on 16 vCPUs (Intel Xeon).", "PBEsol+U single point with band energies, 2 runs (14 atoms, 192 k-points, spin-polarised): 24 s (bands at 29 k-points) and 54 s (bands at 180 k-points) on 16 vCPUs (Intel Xeon).", "PBEsol+U DFPT Γ-point phonons, permittivity and Born charges with their ground state (14 atoms, 48 k-points, further k-points of its own for the field's response, spin-polarised): 74 s on 16 vCPUs (Intel Xeon).", "Together these used 6.3 vCPU-hours."]}}